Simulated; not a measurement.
{"title": "Selective deposition: H₂ [hydrogen] on what RuCp₂ [bis(cyclopentadienyl)ruthenium] leaves on a disordered RuO₂ layer on Ru(0001), with 3.8 OH per nm² (a model of ruthenium's native oxide)", "notation": "A star marks what is bound to the surface. Cp is cyclopentadienyl. Where an atom is called the face's, it may be the fragment's.", "series": [{"series": "Selective deposition: H₂ [hydrogen] on what RuCp₂ [bis(cyclopentadienyl)ruthenium] leaves on each surface", "what_changes": "the surface"}, {"series": "Selective deposition: H₂ [hydrogen] on what each precursor leaves on a disordered RuO₂ layer on Ru(0001), with 3.8 OH per nm² (a model of ruthenium's native oxide)", "what_changes": "the precursor"}, {"series": "Selective deposition: each co-reactant on what RuCp₂ [bis(cyclopentadienyl)ruthenium] leaves on a disordered RuO₂ layer on Ru(0001), with 3.8 OH per nm² (a model of ruthenium's native oxide)", "what_changes": "the co-reactant"}], "method": {"slab": "The slab has 3 atomic layers of the metal, of which the lowest is held at the bulk's places, under 16 formula units of RuO₂ that a learned potential cooled from 1400 K. r²SCAN+rVV10 chose the places of three split water molecules, and then relaxed shaken forms and the potential's annealed ones, until 60 further shakes gained under 0.02 eV. It carries the product of the fastest first reaction that was found, O–H* + RuCp₂ → O–Ru(C₅H₅)* + CpH. For this record DFT relaxed all but the 25 held atoms of the slab's 142 (Ru₉₂C₅H₁₀O₃₅), in a periodic cell of 13.49 by 13.49 Å at 120° (1.57 nm²) that is 27.5 Å high.", "dft": "Plane-wave PAW DFT, with a cutoff of 540 eV (around which the plane waves fade out), the single k-point (0.25, 0.25), Gaussian smearing of 0.2 eV and a dipole correction. Each gas is one molecule in a box, at the same cutoff. Structures were converged on r²SCAN+rVV10's own forces, to 0.03 eV/Å unless a doubt says otherwise, by our optimiser, in which a learned potential only chooses the next point. Each energy is then a single point with a search for lower electronic states, magnetic ones included. The values in optB88-vdW, rev-vdW-DF2 and RPBE are such single points on r²SCAN+rVV10's structures, and not those methods' own minima or saddles. RPBE has no dispersion term, so can put a state that dispersion binds, as it does a large adsorbed molecule, far too high.", "search_for_poses": "The bound state is the lowest unreacted one that the searches for reactions met, so only places near the reacting sites were tried.", "search_for_reactions": "The sorts of reaction were chosen by rule, from the molecule's groups and the face's sites. Each was searched with the potential PET-MAD (PET-MAD-S 1.6, learned from r²SCAN without spin), with D3(BJ) added, from many docked starts at a few sites of each kind, by climbing from half-made bonds and by driving them. DFT followed the likeliest paths of the likeliest sorts, going by their tops and by how firmly their products are held. A product is its own path's, and a lower one may lie at another site. A saddle has a negative curvature in DFT, and was followed down on both sides. No barrier was searched for between the gas, the bound state and a path's own start. A lower path, or another reaction altogether, may exist.", "warnings": "The optimiser's points go through the program's interface for dynamics, which can warn of a trajectory's energy whenever the search jumps to an unrelated structure. A real change of electronic state at a given structure shows against its single point, and is then listed as a doubt.", "states": "All of these are r²SCAN+rVV10's, unless a key names another method. An atom's number is its place in the cell, and a bonded neighbour is any atom within about 1.3 times the sum of the covalent radii, which at a saddle can be a mere contact. Energies count from the surface before the step, with any arriving gas far away. An imaginary wavenumber is from DFT's curvature along a direction that the optimiser's model gave, so its size is a lower limit. Atoms' moments are Hirshfeld's. Where a molecule has no bound empty level, its LUMO is a state of its box. The dipole is the whole cell's, and is positive where its positive end is on top. Lists of vibrations hold the other atoms still, and so can give a smaller imaginary one. Positions are those of the molecule and the atoms that hold it, with the vacuum along +z."}, "known_errors": ["This method's transition states missed our check against measurements: r²SCAN+rVV10 put 18 of 19, mostly of small molecules on silicon and metals, lower against the gas than experiments do, and was off by 0.38 eV on average (76% of their mean size, or 3.7 decades in a rate at 250 °C), and rev-vdW-DF2 by 0.30 eV (59%). A second check judged r²SCAN+rVV10's mean errors by pass marks that we fixed beforehand. Its measurements are mostly of small molecules, and its desorptions mostly of weakly bound ones, near 200 K. The 55 free-energy barriers to desorption from metals were 22% off, mostly too high, which passes, but is no better than guessing one value for all (rev-vdW-DF2 was 30% off, mostly too low, and misses). Without Au and Ag r²SCAN+rVV10's error is 32%, which would miss. The 31 on bare oxides and graphite were 18% off, which passes (rev-vdW-DF2 was 29% off, and misses). The 20 prefactors of desorption were 1.5 decades off, mostly too high, which only just passes, but is no better than guessing one value for all. The 16 free-energy barriers to a first reaction on metals were 26% off, mostly too low, which misses (rev-vdW-DF2 was 26% off, mostly too low, and misses). The 14 free-energy barriers to a layer's decomposition on metals were 51% off, mostly too high, which misses, and is no better than guessing one value for all (rev-vdW-DF2 was 50% off, and misses). The worst was four times too high, in a perfect layer that left its fragments no free site, and 3 more layers gave no value. The 10 chances that a precursor reacts at a collision were 4.2 decades off, too high in 8, which misses, and is no better than guessing one value for all (rev-vdW-DF2 was 4.0 decades off, too high in 8, and misses). About half of those references are our estimates from the dose that saturates a face, whereas the calculation is for its best site. The 12 chances that H₂ or CH₄ reacts at a collision with a metal were 1.6 decades off, too high in 12, which passes (rev-vdW-DF2 was 1.0 decades off, too high in 10, and passes). The 43 full layers' densities were 27% off, which misses. On metals the outcome was right for 42 of 43 molecules that react on heating, and 18 of 27 that leave whole, which misses. Another 5 of its slowest cases hadn't ended. No rate was checked for a precursor of Mo, Ru or Hf, on a native oxide, or for any precursor on a layer.", "In r²SCAN+rVV10, 39 bound states moved by 0.02 eV on average (1% of the binding), and by 0.2 eV at most. The tops of 34 fastest reactions moved by 0.11 eV (11% of the barrier): four were lower by 0.1 to 0.5 eV, and three were higher, the worst by 0.8 and 1.2 eV. Once a slower reaction's top fell by 0.5 eV, which made it the fastest. Both searches share their potentials and their rules for sites, so they can miss the same path.", "Outside the rates, energies are electronic ones, extrapolated to no smearing, with no zero-point, thermal or entropy terms and no spin–orbit coupling. They hold for this slab and coverage, and the slab's size wasn't varied for this case.", "The face is one ideal slab, without steps, defects or impurities other than any that its description names, and it carries one such molecule in each cell.", "These are calculated steps on ideal slabs, and no forecast of whether or where a film grows, even where the methods agree. A rule that we built on such steps called 22 of 50 published cases of selective deposition rightly (44%), where always saying “no selectivity” gets 25."], "binding": {"value": {"quantity": "adsorption energy, which is negative where it binds. With its sign turned it's the barrier to desorption, if none lies in the way of adsorption", "eV": {"r²SCAN+rVV10": -0.1, "optB88-vdW": -0.12, "rev-vdW-DF2": -0.1, "RPBE": 0.02}, "agreement": "The slab's 3 methods with dispersion agree on the sign, and span 0.02 eV, or 20% of r²SCAN+rVV10's value."}, "held_by": "no bond or hydrogen bond, going by distances", "shortest_distances_Å": {"its H to the face's H": 2.08}, "states": {"the surface alone": {"bonded_neighbours_Å": {"H131": "O90 0.97"}, "bader_charges_e": {"H131": 0.57}, "moments_muB": {"cell": -3.34, "H131": 0.0}, "work_function_eV": 4.77, "cell's_moment_by_method_muB": {"r²SCAN+rVV10": 3.3, "rev-vdW-DF2": 0.0, "optB88-vdW": 0.2, "RPBE": 0.5}, "dipole_e_Å": 0.44}, "the free molecule": {"bonded_neighbours_Å": {"H143": "H144 0.74", "H144": "H143 0.74"}, "bader_charges_e": {"H143": 0.0, "H144": 0.0}, "homo_lumo_gap_eV": {"r²SCAN+rVV10": 10.91}}, "the bound molecule": {"bonded_neighbours_Å": {"H131": "O90 0.97", "H143": "H144 0.75", "H144": "H143 0.75"}, "bader_charges_e": {"H131": 0.57, "H143": 0.04, "H144": -0.04, "sum over the atoms from the gas": 0.01}, "moments_muB": {"cell": -3.29, "H131": 0.0, "H143": 0.0, "H144": 0.0}, "work_function_eV": 4.76, "dipole_e_Å": 0.45}}, "vibrations": {"method": "r²SCAN+rVV10, harmonic, with imaginary wavenumbers written as negative", "moving_atoms": "H2", "zero_point_energy_less_the_reactants_eV": 0.07, "wavenumbers_per_cm": [4333, 468, 264, 216, 153, 66]}, "positions_Å": "O90 9.03 16.60 14.62; H131 8.55 16.99 15.37; H143 6.82 17.80 16.18; H144 7.19 17.79 16.84"}, "notes_on_the_binding": ["In optB88-vdW the atoms' moments differ much from r²SCAN+rVV10's in the surface alone and the bound molecule.", "In rev-vdW-DF2 the atoms' moments differ much from r²SCAN+rVV10's in the surface alone and the bound molecule.", "In RPBE the atoms' moments differ much from r²SCAN+rVV10's in the surface alone and the bound molecule."], "reactions": [{"sort": "scission of its H–H bond across the fragment's bond to the face", "equation": "Ru(C₅H₅)* + H₂ → RuH(C₅H₅)* + H*, with that H on an atom that held the fragment", "reacting_bonds": {"where_the_path's_search_began": "with its hydrogen going to an O atom bonded to three Ru", "bonds_to_form": ["H144–O98", "Ru132–H143"], "bonds_to_break": ["H143–H144"], "bonds_free_to_break_or_stay": ["Ru132–O98"]}, "outcome": "Two saddles were found on the path. Another proposed path has a saddle 0.16 eV lower in r²SCAN+rVV10, but was passed over, as its product was poorer or its other stages higher or not found. The product has a lower form, which a learned potential found and DFT relaxed, and the way to it wasn't calculated. The reaction energy is that form's.", "doubts": ["Some of these results are doubtful; see the notes after them."], "values": [{"quantity": "barrier, from the bound molecule to the highest saddle", "eV": {"r²SCAN+rVV10": 0.8, "optB88-vdW": 0.97, "rev-vdW-DF2": 0.96, "RPBE": 1.28}, "agreement": "The slab's 3 methods with dispersion span 0.17 eV, or 21% of r²SCAN+rVV10's value."}, {"quantity": "energy of the highest saddle, from the reactants apart", "eV": {"r²SCAN+rVV10": 0.7, "optB88-vdW": 0.85, "rev-vdW-DF2": 0.86, "RPBE": 1.3}, "agreement": "The slab's 3 methods with dispersion agree on the sign, and span 0.16 eV, or 23% of r²SCAN+rVV10's value. RPBE, without dispersion, has the same sign as r²SCAN+rVV10."}, {"quantity": "reaction energy with all the products on the surface, from the reactants apart", "eV": {"r²SCAN+rVV10": -0.6, "optB88-vdW": -0.21, "rev-vdW-DF2": -0.18, "RPBE": 0.16}, "agreement": "The slab's 3 methods with dispersion agree on the sign, and span 0.42 eV, or 70% of r²SCAN+rVV10's value. RPBE, without dispersion, has the opposite sign to r²SCAN+rVV10."}], "notes": ["Where two minima follow each other on the path, the saddle between them wasn't located. They can differ in conformation or in bonding.", "In optB88-vdW the atoms' moments differ much from r²SCAN+rVV10's in the surface before the step, saddle 1, saddle 2, the path's end, the adsorbed complex and the settled product.", "In rev-vdW-DF2 the atoms' moments differ much from r²SCAN+rVV10's in the surface before the step, saddle 1, saddle 2, the path's end, the adsorbed complex and the settled product.", "In RPBE the atoms' moments differ much from r²SCAN+rVV10's in the surface before the step, saddle 1, saddle 2, the path's end, the adsorbed complex and the settled product."], "states": [{"state": "the path's start", "is": "a minimum", "energy_eV": 0.13, "lengths_Å": {"H144–O98": 2.65, "Ru132–H143": 3.47, "H143–H144": 0.76, "Ru132–O98": 2.05}}, {"state": "saddle 1", "is": "a saddle", "energy_eV": 0.7, "lengths_Å": {"H144–O98": 2.3, "Ru132–H143": 2.02, "H143–H144": 0.79, "Ru132–O98": 2.01}, "angles_deg": {"H143–H144–O98": 113, "Ru132–O98–H144": 54, "H144–H143–Ru132": 76, "O98–Ru132–H143": 85}, "imaginary_wavenumber_per_cm": 315, "bonded_neighbours_Å": {"O98": "Ru88 1.92, Ru132 2.01, Ru94 2.02", "Ru132": "O130 1.99, O98 2.01, O110 2.12, H144 1.99, C135 2.20, C134 2.20, C136 2.21, C133 2.22, C137 2.25", "H143": "H144 0.79", "H144": "H143 0.79, Ru132 1.99"}, "bader_charges_e": {"O98": -0.92, "Ru132": 1.28, "H143": 0.07, "H144": -0.02, "sum over the atoms from the gas": 0.05}, "moments_muB": {"cell": -2.7, "O98": -0.03, "Ru132": -0.15, "H143": -0.01, "H144": -0.01}, "work_function_eV": 4.48, "dipole_e_Å": 0.7}, {"state": "intermediate 1", "is": "a minimum", "energy_eV": 0.59, "lengths_Å": {"H144–O98": 2.35, "Ru132–H143": 1.81, "H143–H144": 0.84, "Ru132–O98": 2.04}, "other_bonds_since_the_reactants": "Ru132–H144 formed, and Ru88–O127 parted"}, {"state": "intermediate 2", "is": "a minimum", "energy_eV": 0.29, "lengths_Å": {"H144–O98": 2.71, "Ru132–H143": 1.75, "H143–H144": 0.86, "Ru132–O98": 3.49}, "other_bonds_since_the_reactants": "Ru51–O98 and Ru132–H144 formed"}, {"state": "saddle 2", "is": "a saddle", "energy_eV": 0.57, "lengths_Å": {"H144–O98": 1.36, "Ru132–H143": 1.69, "H143–H144": 0.95, "Ru132–O98": 3.16}, "angles_deg": {"H143–H144–O98": 156, "Ru132–O98–H144": 23, "H144–H143–Ru132": 93, "O98–Ru132–H143": 44}, "imaginary_wavenumber_per_cm": 808, "bonded_neighbours_Å": {"O98": "Ru88 2.00, Ru94 2.04, Ru51 2.14", "Ru132": "H143 1.69, H144 1.98, O130 2.04, O110 2.06, C135 2.15, C134 2.16, C133 2.17, C136 2.19, C137 2.21", "H143": "H144 0.95, Ru132 1.69", "H144": "H143 0.95, Ru132 1.98"}, "bader_charges_e": {"O98": -0.97, "Ru132": 0.99, "H143": -0.19, "H144": 0.32, "sum over the atoms from the gas": 0.13}, "moments_muB": {"cell": -3.31, "O98": -0.01, "Ru132": 0.01, "H143": 0.0, "H144": 0.0}, "work_function_eV": 4.64, "dipole_e_Å": 0.55, "other_bonds_since_the_reactants": "Ru51–O98 formed"}, {"state": "the path's end", "is": "a minimum", "energy_eV": -0.2, "lengths_Å": {"H144–O98": 1.02, "Ru132–H143": 1.6, "H143–H144": 2.41, "Ru132–O98": 3.27}, "bonded_neighbours_Å": {"O98": "H144 1.02, Ru88 2.02, Ru51 2.09, Ru94 2.15", "Ru132": "H143 1.60, O130 1.98, O110 2.02, C133 2.17, C137 2.18, C134 2.19, C135 2.20, C136 2.22", "H143": "Ru132 1.60", "H144": "O98 1.02"}, "bader_charges_e": {"O98": -1.12, "Ru132": 1.02, "H143": -0.09, "H144": 0.65, "sum over the atoms from the gas": 0.57}, "moments_muB": {"cell": -2.46, "O98": 0.0, "Ru132": 0.01, "H143": 0.0, "H144": 0.0}, "work_function_eV": 4.6, "dipole_e_Å": 0.59, "other_bonds_since_the_reactants": "Ru51–O98 formed"}, {"state": "the settled product", "bonded_neighbours_Å": {"O98": "H144 1.00, Ru51 2.06, Ru88 2.07, Ru94 2.12", "Ru132": "H143 1.78, O130 2.00, O110 2.12, C137 2.15, C136 2.15, C134 2.16, C133 2.16, C135 2.18", "H143": "Ru88 1.70, Ru132 1.78", "H144": "O98 1.00"}, "bader_charges_e": {"O98": -1.13, "Ru132": 0.99, "H143": -0.24, "H144": 0.64}, "moments_muB": {"cell": -4.55, "O98": -0.01, "Ru132": -0.07, "H143": 0.0, "H144": 0.0}, "work_function_eV": 4.74, "dipole_e_Å": 0.47}], "vibrations_at_its_top": {"method": "r²SCAN+rVV10, harmonic, with imaginary wavenumbers written as negative", "moving_atoms": "H3O2Ru", "zero_point_energy_less_the_reactants_eV": 0.1, "wavenumbers_per_cm": [3723, 3601, 821, 809, 791, 655, 534, 529, 497, 487, 458, 384, 347, 299, 247, 238, 179, -314]}, "positions_Å": {"saddle 1": "Ru88 2.76 -0.27 12.43; Ru94 0.06 -0.29 12.48; O98 1.48 1.01 13.07; Ru132 1.23 1.34 15.04; H143 2.54 2.85 14.75; H144 2.89 2.23 14.41", "the settled product": "Ru51 1.33 0.79 10.04; Ru88 2.78 -0.07 13.09; Ru94 -0.42 -0.39 12.46; O98 1.23 0.88 12.09; Ru132 1.08 1.34 15.21; H143 2.48 1.24 14.13; H144 1.35 1.84 12.34"}, "notes_on_the_results": {"doubts": ["By the adsorbed complex, Ru72–O117 formed, and O117–Ru121 parted too. The energies include that."]}}, {"sort": "transfer of its hydrogen to the fragment's C₅H₅", "equation": "Ru(C₅H₅)* + H₂ → RuH* + CpH", "outcome": "All the structures that it had calculated, on any proposed path, were then linked to their near neighbours. The top that is given is the highest structure on the lowest such chain from the whole molecule to a product of this sort, perhaps at another site. That product is the one given on the surface. The products apart are the first search's, at the same site. Any doubts or notes on a saddle or a path are the first search's. The product has a lower form, which a learned potential found and DFT relaxed, and the way to it wasn't calculated.", "doubts": ["Its top is the highest structure on the lowest way through all that DFT's search calculated, and may be no true saddle.", "Some of these results are doubtful; see the notes after them."], "values": [{"quantity": "barrier, from the bound molecule to the approximate top", "eV": {"r²SCAN+rVV10": 0.78, "optB88-vdW": 0.86, "rev-vdW-DF2": 0.82, "RPBE": 0.98}, "agreement": "The slab's 3 methods with dispersion span 0.08 eV, or 10% of r²SCAN+rVV10's value."}, {"quantity": "energy of the approximate top, from the reactants apart", "eV": {"r²SCAN+rVV10": 0.68, "optB88-vdW": 0.74, "rev-vdW-DF2": 0.71, "RPBE": 0.99}, "agreement": "The slab's 3 methods with dispersion agree on the sign, and span 0.06 eV, or 9% of r²SCAN+rVV10's value. RPBE, without dispersion, has the same sign as r²SCAN+rVV10."}, {"quantity": "reaction energy with all the products on the surface, from the reactants apart", "eV": {"r²SCAN+rVV10": 0.16, "optB88-vdW": 0.26, "rev-vdW-DF2": 0.23, "RPBE": 0.44}, "agreement": "The slab's 3 methods with dispersion agree on the sign, and span 0.10 eV, or 62% of r²SCAN+rVV10's value. RPBE, without dispersion, has the same sign as r²SCAN+rVV10."}, {"quantity": "reaction energy with the by-product in the gas, from the reactants apart", "eV": {"r²SCAN+rVV10": 3.27, "optB88-vdW": 3.22, "rev-vdW-DF2": 3.22, "RPBE": 2.47}, "agreement": "The slab's 3 methods with dispersion agree on the sign, and span 0.05 eV, or 2% of r²SCAN+rVV10's value. RPBE, without dispersion, has the same sign as r²SCAN+rVV10."}, {"quantity": "the same, with the product in its settled form", "eV": {"r²SCAN+rVV10": 1.36, "optB88-vdW": 1.55, "rev-vdW-DF2": 1.48, "RPBE": 1.32}, "agreement": "The slab's 3 methods with dispersion agree on the sign, and span 0.19 eV, or 14% of r²SCAN+rVV10's value. RPBE, without dispersion, has the same sign as r²SCAN+rVV10."}, {"quantity": "desorption energy of the by-product, which includes the surface's relaxation afterwards, with no barrier searched for", "eV": {"r²SCAN+rVV10": 3.11, "optB88-vdW": 2.96, "rev-vdW-DF2": 2.99, "RPBE": 2.03}, "agreement": "The slab's 3 methods with dispersion agree on the sign, and span 0.15 eV, or 5% of r²SCAN+rVV10's value. RPBE, without dispersion, has the same sign as r²SCAN+rVV10."}], "notes": ["Where two minima follow each other on the path, the saddle between them wasn't located. They can differ in conformation or in bonding.", "In optB88-vdW the atoms' moments differ much from r²SCAN+rVV10's in the surface before the step, saddle 1, saddle 2, the path's end, the adsorbed complex, the surface after the step, the approximate top, the settled product and the products together on the surface.", "In rev-vdW-DF2 the atoms' moments differ much from r²SCAN+rVV10's in the surface before the step, saddle 1, saddle 2, the path's end, the adsorbed complex, the surface after the step, the approximate top, the settled product and the products together on the surface.", "In RPBE the atoms' moments differ much from r²SCAN+rVV10's in the surface before the step, saddle 1, saddle 2, the path's end, the adsorbed complex, the surface after the step, the approximate top, the settled product and the products together on the surface."], "states": [{"state": "the approximate top", "lengths_Å": {"H144–C133": 1.09, "Ru132–H143": 1.95, "H143–H144": 2.59, "Ru132–C133": 2.69, "Ru132–C134": 2.22, "Ru132–C135": 2.15, "Ru132–C136": 2.13, "Ru132–C137": 2.18}, "bonded_neighbours_Å": {"Ru132": "H143 1.95, O130 2.02, O110 2.04, O98 2.04, C136 2.13, C135 2.15, C137 2.18, C134 2.22", "C133": "H144 1.09, H138 1.10, C134 1.51, C137 1.51", "C134": "H139 1.08, C135 1.41, C133 1.51, Ru132 2.22", "C135": "H140 1.08, C134 1.41, C136 1.45, Ru132 2.15", "C136": "H141 1.08, C137 1.42, C135 1.45, Ru132 2.13", "C137": "H142 1.08, C136 1.42, C133 1.51, Ru132 2.18", "H143": "Ru118 1.75, Ru132 1.95", "H144": "C133 1.09"}, "bader_charges_e": {"Ru132": 1.22, "C133": 0.07, "C134": -0.11, "C135": -0.11, "C136": -0.1, "C137": -0.11, "H143": -0.21, "H144": 0.03}, "moments_muB": {"cell": -4.35, "Ru132": -0.06, "C133": 0.0, "C134": -0.01, "C135": 0.0, "C136": 0.0, "C137": -0.01, "H143": 0.0, "H144": 0.0}, "work_function_eV": 4.79, "dipole_e_Å": 0.42}, {"state": "the surface after the step", "is": "a minimum", "lengths_Å": {"Ru132–H143": 1.63}, "bonded_neighbours_Å": {"Ru132": "H143 1.63, O130 1.86, O98 1.93, O110 1.93", "H143": "Ru132 1.63"}, "bader_charges_e": {"Ru132": 1.28, "H143": -0.21}, "moments_muB": {"cell": -3.4, "Ru132": -0.03, "H143": 0.0}, "work_function_eV": 5.4, "cell's_moment_by_method_muB": {"r²SCAN+rVV10": 3.4, "rev-vdW-DF2": 0.0, "optB88-vdW": 0.1, "RPBE": 1.0}, "dipole_e_Å": -0.11}, {"state": "the settled product", "bonded_neighbours_Å": {"Ru132": "H143 1.78, O98 1.95, O130 1.95, O110 1.99, O105 2.03", "H143": "Ru88 1.76, Ru132 1.78"}, "bader_charges_e": {"Ru132": 1.21, "H143": -0.2}, "moments_muB": {"cell": -3.12, "Ru132": 0.01, "H143": 0.0}, "work_function_eV": 5.68, "dipole_e_Å": -0.34}, {"state": "the products together on the surface", "bonded_neighbours_Å": {"Ru132": "H143 1.58, O130 2.00, O110 2.05, O98 2.18, C136 2.12, C135 2.14, C137 2.22, C134 2.26", "C133": "H144 1.09, H138 1.10, C137 1.51, C134 1.51", "C134": "H139 1.08, C135 1.41, C133 1.51, Ru132 2.26", "C135": "H140 1.08, C134 1.41, C136 1.46, Ru132 2.14", "C136": "H141 1.08, C137 1.41, C135 1.46, Ru132 2.12", "C137": "H142 1.08, C136 1.41, C133 1.51, Ru132 2.22", "H143": "Ru132 1.58", "H144": "C133 1.09"}, "bader_charges_e": {"Ru132": 1.14, "C133": 0.09, "C134": -0.08, "C135": -0.11, "C136": -0.11, "C137": -0.08, "H143": -0.12, "H144": 0.02}, "moments_muB": {"cell": -3.12, "Ru132": 0.01, "C133": 0.0, "C134": 0.0, "C135": 0.0, "C136": 0.0, "C137": 0.0, "H143": 0.0, "H144": 0.0}, "work_function_eV": 4.79, "dipole_e_Å": 0.42}], "notes_on_the_results": {"doubts": ["A stretch of that way, between two like minima, has no located saddle, and a higher one may lie there.", "Its rate has the by-product leave before the product takes its settled form. If the two go together, the reaction may last more readily than its rate says, by up to 8.5 decades in r²SCAN+rVV10 at 250 °C.", "H143–H144 parted between intermediate 1 and intermediate 2, where no saddle was located, so the saddles given are those of other parts of the step.", "The path's start lies 0.68 eV above the adsorbed complex. No path up to it was converged, so a higher saddle may lie there."]}}], "rates": {"about": "Rates are by transition-state theory, from each named method's energies on r²SCAN+rVV10's structures, with a value for each temperature. The spread is the range of the methods' logarithms. rev-vdW-DF2 and optB88-vdW are close kin, so their agreement shows little. Gases are ideal, with their translation, rigid rotation, symmetry number and spin. Calculated vibrations are r²SCAN+rVV10's harmonic ones, of the whole molecule and of the surface's light atoms that it engages. A small imaginary one counts as real, and any under 50 cm⁻¹ is raised to that. Estimated vibrations come from a rule of ours, which turns a gas's rigid motions into soft vibrations and is fitted to calculated ones, so their prefactors are only typical ones. On 919 calculated states, most of them outside that fit, it misses the free energy's thermal part by 12% on average (about 13-fold in a rate at 280 °C), and by far more with bulky ligands, so it's shifted to match a like calculated state where there is one. Every site is taken to cover 0.2 nm², to match the calculated one, to ignore its neighbours and to trap each molecule that strikes it while it's empty. Desorption follows from that by detailed balance. “At once” marks a constant over kT/h, about 10¹³ s⁻¹, where this theory fails and no spread is given. A reaction's rate is how fast an unreacted site is converted for good, if that were its only reaction. A product can fall back until its by-product leaves, or until a further step uses it up, which is assumed to take a second. Only the time that a site spends unreacted is counted, so a rate can exceed that step's. The rate includes the wait for a molecule, so it can't exceed the collisions, and methods that all reach that limit may still differ on the barrier. Tunnelling, other conformers and a weakly bound molecule's free gliding are left out, so the spread isn't the whole error. These are single steps on an ideal face, and not rates of growth.", "celsius": [150, 250, 350, 450], "gas_pressure_Pa": 10, "log10_collisions_with_a_site_per_second": [5.3, 5.2, 5.2, 5.1], "the_whole_molecule": {"vibrations": "calculated", "entropy_of_adsorption_J_per_mol_K_at_250_C_and_1_bar": -78, "desorption": {"log10_prefactor_per_second_at_250_C": 13.1, "arrhenius_activation_energy_eV_at_250_C": {"r²SCAN+rVV10": 0.01, "rev-vdW-DF2": 0.01, "optB88-vdW": 0.03}, "log10_rate_constant_per_second": {"r²SCAN+rVV10": [12.9, 13.0, 13.0, 13.0], "rev-vdW-DF2": ["at once", 13.0, 13.0, 13.0], "optB88-vdW": [12.7, 12.8, 12.8, 12.8], "spread": [null, 0.2, 0.2, 0.2]}}, "log10_share_of_sites_taken_if_it_did_not_react": {"r²SCAN+rVV10": [-7.7, -7.8, -7.8, -7.8], "rev-vdW-DF2": [-7.7, -7.8, -7.8, -7.8], "optB88-vdW": [-7.5, -7.6, -7.7, -7.7], "spread": [0.2, 0.2, 0.1, 0.1]}}, "reactions": [{"equation": "Ru(C₅H₅)* + H₂ → RuH(C₅H₅)* + H*, with that H on an atom that held the fragment", "note": "By r²SCAN+rVV10 at 250 °C its product mostly falls back, so its rate rests on the assumed further step, and would be higher if that is quicker.", "vibrations": "calculated", "over_its_transition_state_from_the_bound_molecule": {"log10_prefactor_per_second_at_250_C": 10.9, "arrhenius_activation_energy_eV_at_250_C": {"r²SCAN+rVV10": 0.79, "rev-vdW-DF2": 0.95, "optB88-vdW": 0.95}, "log10_rate_constant_per_second": {"r²SCAN+rVV10": [1.5, 3.3, 4.5, 5.4], "rev-vdW-DF2": [-0.4, 1.7, 3.2, 4.3], "optB88-vdW": [-0.5, 1.7, 3.2, 4.2], "spread": [2.0, 1.6, 1.3, 1.2]}}, "log10_reverse_rate_constant_per_second": {"r²SCAN+rVV10": [-0.8, 1.9, 3.8, 5.2], "rev-vdW-DF2": [2.3, 4.5, 6.0, 7.1], "optB88-vdW": [2.0, 4.2, 5.8, 6.9], "spread": [3.1, 2.6, 2.2, 1.9]}, "log10_rate_of_first_reaching_its_product_per_site_per_second": {"r²SCAN+rVV10": [-6.2, -4.5, -3.3, -2.4], "rev-vdW-DF2": [-8.1, -6.0, -4.6, -3.6], "optB88-vdW": [-8.0, -5.9, -4.5, -3.5], "spread": [1.9, 1.5, 1.3, 1.2]}, "log10_rate_per_site_per_second_if_it_were_the_only_reaction": {"r²SCAN+rVV10": [-6.2, -6.4, -7.1, -7.7], "rev-vdW-DF2": [-10.4, -10.5, -10.6, -10.6], "optB88-vdW": [-10.0, -10.1, -10.3, -10.4], "spread": [4.2, 4.1, 3.5, 2.9]}}, {"equation": "Ru(C₅H₅)* + H₂ → RuH* + CpH", "note": "An approximate top stands in for its transition state, so its rate is rough. By r²SCAN+rVV10 at 150 °C its product mostly falls back, so its rate rests on the assumed further step, and would be higher if that is quicker.", "vibrations": "calculated and estimated", "over_its_transition_state_from_the_bound_molecule": {"log10_prefactor_per_second_at_250_C": 10.5, "log10_rate_constant_per_second": {"r²SCAN+rVV10": [0.8, 2.6, 3.9, 4.8], "rev-vdW-DF2": [0.4, 2.3, 3.6, 4.6], "optB88-vdW": [-0.1, 1.9, 3.3, 4.2], "spread": [0.9, 0.7, 0.6, 0.6]}}, "log10_rate_per_site_per_second_if_it_were_the_only_reaction": {"r²SCAN+rVV10": [-15.0, -14.3, -13.8, -13.5], "rev-vdW-DF2": [-15.8, -14.9, -14.3, -13.9], "optB88-vdW": [-16.2, -15.3, -14.6, -14.1], "spread": [1.2, 1.0, 0.8, 0.6]}}]}, "notes_on_the_results": {"doubts": ["This is one patch of 1.6 nm², whose sites differ from each other and from other patches', and it has many forms of much the same energy. Its thickness and oxygen content were set, and not calculated. In r²SCAN+rVV10 some of its Ru have weak moments, which weren't checked against a measurement.", "The fragment is taken as given. By r²SCAN+rVV10 at 250 °C and 10 Pa it forms at 10^-4.2 s⁻¹ for each site."]}, "run_times": ["a run of the DFT code that needed more memory, 6 runs (142 to 144 atoms): 1,188 to 9,073 s each on 16 vCPUs (AMD EPYC, Intel Xeon).", "r²SCAN+rVV10 relaxation, with the learned potential PET-MAD choosing the steps, 3 runs (142 to 144 atoms): 809 to 3,452 s each on 32 vCPUs (AMD EPYC, Intel Xeon).", "r²SCAN+rVV10 single point, with a search for lower electronic states, 26 runs (133 to 144 atoms): 854 to 4,733 s each on 16 vCPUs (AMD EPYC, Intel Xeon).", "r²SCAN+rVV10 relaxation of a molecule in the DFT code, with the learned potential PET-MAD choosing the steps, 2 runs (2 to 11 atoms): 13 to 24 s each on 8 vCPUs (AMD EPYC).", "r²SCAN+rVV10 single point of a molecule in the DFT code, with a search for lower electronic states, 2 runs (2 to 11 atoms): 18 to 34 s each on 8 vCPUs (AMD EPYC).", "search for the step's paths with the learned potential PET-MAD and D3(BJ), 2 runs (144 atoms): 5,105 to 6,706 s each on 16 vCPUs (AMD EPYC).", "r²SCAN+rVV10 search for saddles and their ends in the DFT code, with the learned potential PET-MAD choosing the steps, 3 runs (144 atoms): 7,909 to 16,962 s each on 32 vCPUs (AMD EPYC, Intel Xeon).", "r²SCAN+rVV10 search for saddles and their ends in the DFT code, with the learned potential PET-MAD choosing the steps (144 atoms): 5,226 s on 16 vCPUs (AMD EPYC).", "r²SCAN+rVV10 relaxation, with the learned potential PET-MAD choosing the steps, 10 runs (133 to 144 atoms): 1,589 to 11,080 s each on 16 vCPUs (AMD EPYC, Intel Xeon).", "anneals by molecular dynamics, and relaxations with a learned potential, and not DFT, 2 runs (133 to 144 atoms): 39 to 52 s each on one shared H100.", "rev-vdW-DF2 single point, with a search for lower electronic states, 5 runs (133 to 144 atoms): 404 to 1,605 s each on 16 vCPUs (AMD EPYC, Intel Xeon).", "optB88-vdW single point, with a search for lower electronic states, 5 runs (133 to 144 atoms): 537 to 4,101 s each on 16 vCPUs (AMD EPYC, Intel Xeon).", "RPBE single point, with a search for lower electronic states, 5 runs (133 to 144 atoms): 543 to 1,814 s each on 16 vCPUs (AMD EPYC, Intel Xeon).", "rev-vdW-DF2 single point of a molecule in the DFT code, with a search for lower electronic states, 2 runs (2 to 11 atoms): 10 to 30 s each on 8 vCPUs (AMD EPYC, Intel Xeon).", "optB88-vdW single point of a molecule in the DFT code, with a search for lower electronic states, 2 runs (2 to 11 atoms): 10 to 32 s each on 8 vCPUs (AMD EPYC, Intel Xeon).", "RPBE single point of a molecule in the DFT code, with a search for lower electronic states, 2 runs (2 to 11 atoms): 6 to 17 s each on 8 vCPUs (AMD EPYC, Intel Xeon).", "rev-vdW-DF2 single points on 4 structures in the DFT code, with a search for lower electronic states (144 atoms): 3,350 s on 16 vCPUs (Intel Xeon).", "optB88-vdW single points on 4 structures in the DFT code, with a search for lower electronic states (144 atoms): 2,283 s on 16 vCPUs (AMD EPYC).", "RPBE single points on 4 structures in the DFT code, with a search for lower electronic states (144 atoms): 3,006 s on 16 vCPUs (AMD EPYC).", "rev-vdW-DF2 single points on 5 structures in the DFT code, with a search for lower electronic states (144 atoms): 3,896 s on 16 vCPUs (AMD EPYC).", "optB88-vdW single points on 5 structures in the DFT code, with a search for lower electronic states (144 atoms): 10,344 s on 16 vCPUs (Intel Xeon).", "RPBE single points on 5 structures in the DFT code, with a search for lower electronic states (144 atoms): 3,568 s on 16 vCPUs (AMD EPYC).", "r²SCAN+rVV10 force constants by finite differences in the DFT code, 9 runs (142 to 144 atoms): 1,716 to 10,971 s each on 16 vCPUs (AMD EPYC, Intel Xeon).", "r²SCAN+rVV10 force constants by finite differences in the DFT code (2 atoms): 25 s on 8 vCPUs (AMD EPYC)."]}